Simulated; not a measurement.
{"formula": "CuAlO2", "space_group": "R-3m", "property": "the electronic and static permittivities, Born charges and optical vibrations at Γ", "method": {"name": "the dielectric response, starting from the crystal as relaxed in HSEsol", "program": "our DFT code", "run_in": "HSEsol", "as_run": ["Our DFT code calculated the response to a field and the vibrations at Γ by perturbation theory in HSEsol, for the relaxed crystal."], "by_quantity": ["birefringence: HSEsol, of the electrons alone, at long wavelengths; in size", "refractive index: HSEsol, of the electrons alone, at long wavelengths"], "in_general": "Perturbation theory gives the electronic permittivity and, except in most magnets, the Born charges. Where it can't take the ground state's functional, another stands in. Harmonic vibrations give the ions' part. Against measurements, r²SCAN's electronic permittivity was typically 5% off (HSE06's 2%), at worst 31% high or 66% low, and the top frequency 3%. Across 120 crystals, r²SCAN's static permittivity was typically 4% off below 20, and 21% above. Our DFT code gives the electrons' response and force constants. A repeat uses VASP. Our own scripts take slopes where runs give only forces or Berry phases, impose symmetry and sum rules, find the modes, and apply Gonze and Lee's formulas."}, "notes": ["Our DFT code calculated the response to a field and the vibrations at Γ by perturbation theory in HSEsol, for the relaxed crystal."], "values": {"electronic_permittivity": 4.64, "static_permittivity": 8.3, "refractive_index": 2.154, "birefringence": 0.281, "lowest_optical_vibration_at_Γ_in_cm⁻¹": 155, "highest_vibration_at_Γ_without_the_longitudinal_shift_in_cm⁻¹": 790, "highest_vibration_at_Γ_with_the_longitudinal_shift_in_cm⁻¹": 906}, "structure": {"cell": {"a": 2.834, "c": 16.792}, "sites": [["Cu", "3a", 0, 0, 0], ["Al", "3b", 0, 0, 0.5], ["O", "6c", 0, 0, 0.1096]], "relaxed_in": "HSEsol", "starting_structure": "a calculated one from the Materials Project"}, "notes_on_the_results": {"notes": ["Electronic permittivity ε∞, with the ions held: 5.04 in the plane of a and b and 3.85 along c, with a mean of 4.64. Well below the gap and above the vibrations, the mean gives a refractive index of 2.154, and the birefringence is 0.281, with the lower index for a field along c.", "Born charges in e, as means over directions: Cu +1.03 (principal values +0.83, +0.83 and +1.43), Al +3.01, O −2.02.", "Static permittivity, with the ions free and the cell held: 9.46 in the plane of a and b and 6.07 along c, with a mean of 8.33. Of the 3.69 that the ions add to the mean, 2.68 comes from the vibration at 512 cm⁻¹ (kinetic energy 51% O and 49% Al) and 0.74 from that at 722 cm⁻¹ (64% O and 32% Al). The lowest vibration that adds 0.1 or more is at 155 cm⁻¹ (48% Cu, 29% Al and 23% O), and adds 0.27. The polar vibrations' mean frequency, weighted by what each adds and taken over inverse squares, is 402 cm⁻¹.", "Optical vibrations at Γ, without the longitudinal shift, in cm⁻¹: 155* (×2), 430 (×2), 477*, 512* (×2), 722*, 790. Those marked * are infrared-active. The lowest one's kinetic energy is 48% Cu, 29% Al and 23% O, and the highest one's 100% O. With the field that a long polar wave brings, the highest frequency in any direction is 906 cm⁻¹, and that vibration's kinetic energy is 64% O and 33% Al."]}, "run_times": {"this_calculation": ["Our DFT code, HSEsol DFPT Γ-point phonons with their ground state (4 atoms, 400 k-points): 2.8 min on 16 vCPUs (AMD EPYC).", "Our DFT code, HSEsol single point (4 atoms, 108 k-points): 4 s on 16 vCPUs (AMD EPYC).", "Our DFT code, HSEsol DFPT permittivity and Born charges with their ground state (4 atoms, 108 k-points, 1,176-point k-mesh for the field's response in a reduced basis, 5×5×5 k-mesh for the exact exchange in that response): 6.9 min on 16 vCPUs (Intel Xeon).", "Together these used 2.6 vCPU-hours."]}}